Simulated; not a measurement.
{"formula": "TiCuP", "space_group": "Pnma", "property": "optical response and colour of a metal", "method": {"name": "r²SCAN", "program": "dft", "known_error": "In our tests on 21 metals, its reflectance near 633 nm missed the measured one by 4 percentage points in the median, but by 19 to 28 in copper, TiN and AuAl₂, and in an earlier test by 38 in VN."}, "notes": ["The spectrum is that of independent particles, without local fields or spin–orbit coupling. The free electrons' damping isn't calculated, but taken as 0.1 eV. The transitions between bands are smeared by 0.1 eV, and their lifetimes, which would smooth peaks and dips, are left out.", "A reflectance is a flat surface's at normal incidence, and the colour is that of its mirror reflection in daylight. They and ε are means over polarisations. The film is free-standing and has that mean ε, and the sunlight is AM1.5G. The sphere is far smaller than the wavelength, and a value for a range is a mean over photon energy. The dip is the lowest clear local minimum from 390 to 750 nm, and its place is only rough.", "r²SCAN puts the filled d bands of Cu too high, so any transitions from them begin too low, in a true metal by some tenths of an eV.", "The lowest plasmon is taken as the first energy at which ε₁ rises through zero with an ε₂ under 2, or under 5 if that zero is sharp. The strongest peak of energy loss can lie far higher. Over 8 eV ε₁ often grazes zero, so the plasmon can be many eV wide, and another zero could have counted. Its energy hasn't been tested against measurement."], "values": {"unscreened_plasma_energy_of_free_electrons_eV": 2.35, "least_unscreened_plasma_energy_over_polarisations_eV": 2.24, "polarisation_of_plasmon_and_onset": "none, as they are those of the mean ε", "lowest_plasmon_eV": 19.65, "interband_onset_eV": null, "reflectance_percent": {"450 nm": 44, "550 nm": 44, "633 nm": 48, "650 nm": 50}, "permittivity_at_633_nm": {"ε1": 1.3, "ε2": 15}, "dip_in_reflectance": {"wavelength_nm": 480, "reflectance_percent": 43}, "interband_ε2": {"0.5 eV": 63, "0.75 eV": 43, "1 eV": 33, "1.25 eV": 27, "1.5 eV": 24, "2 eV": 14, "3 eV": 14, "5 eV": 8.5}, "colour_CIELAB": {"L*": 72, "a*": 2, "b*": 1, "C*": 2}, "sunlight_absorbed_by_an_opaque_piece_percent": 47, "daylight_through_a_10_nm_film_percent": 31, "width_of_hyperbolic_range_eV": 0.0, "absorption_of_a_small_sphere_in_water_um2_per_um3": {"400 to 700 nm": 14, "700 to 1350 nm": 5.6}, "mean_interband_ε2_from_800_to_2500_nm": 36}, "structure": {"cell": {"a": 6.088, "b": 3.526, "c": 7.29}, "sites": [["Ti", "4c", 0.0301, 0.25, 0.163], ["Cu", "4c", 0.1393, 0.25, 0.5626], ["P", "4c", 0.2642, 0.25, 0.8655]], "relaxed_in": "r²SCAN", "starting_structure": "a calculated one from the Alexandria database"}, "ground_state": {"method": "r²SCAN", "program": "dft", "energy_above_hull_meV_per_atom": 82, "magnetic_order": "none"}, "notes_on_the_results": {"notes": ["The free electrons' plasma energy is 2.35 eV (2.3 along a, 2.2 along b and 2.5 along c). The mean ε₁ first rises through zero at 0.68 eV, but with an ε₂ of 48 that is too damped to count as a plasmon. The lowest zero that is sharp, or has little loss, is the plasmon at 19.65 eV.", "The mean ε₂ of the transitions between bands is already over 1 at 0.3 eV, the lowest energy that is looked at, so no onset is given. A clear window, in which it stays under 1 just above the plasmon, is looked for only where the plasmon lies under 5 eV.", "At 633 nm, by axis, ε is −3.1 + 14i along a, 3.6 + 14i along b and 3.4 + 18i along c. Depending on the polarisation, it reflects 53% along a, 44% along b and 49% along c, a contrast of 9 points.", "The absorption of a small sphere of it in water has no strong, clear peak between 0.5 and 5 eV, but rises to 50 μm² per μm³ by 5 eV. The sphere's plasmon needs ε₁ near −3.5 and a small ε₂.", "From 3.31 eV to 4.53 eV, ε₁ is negative for one polarisation and positive for another, and that is the widest of several such stretches. But to count as hyperbolic it has to be larger in size than ε₂ in both, and no such range is 0.05 eV wide. Within that stretch it comes nearest at 4.06 eV, where ε is 2.6 + 12i along a, 0.75 + 14i along b and −2.7 + 12i along c."]}, "run_times": {"this_property": ["r²SCAN single point with independent-particle optics (12 atoms, 360 k-points, 180-point k-mesh for the optics, 143 bands, k·p interpolation between the k-points): 2.1 min on 4 vCPUs (Intel Xeon)."]}}